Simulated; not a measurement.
{"formula": "PtOF2", "space_group": "Pca2_1", "property": "point defect", "of": {"defect": "interstitial O"}, "method": {"name": "r²SCAN+rVV10 supercell at one k-point, searched from several starting structures in PBEsol, corrected for its size, and set against HSE06's band edges", "program": "VASP 6.6.1, with our DFT code for the band edges and the permittivity, our DFT code for the search for higher spins, and pydefect 0.10.1 for the correction"}, "notes": ["Charges from +2 to −2 were calculated, in a supercell of 64 atoms whose images lie 9.8 Å apart. There, at one mean-value k-point, away from Γ, VASP relaxed 21 defect structures with PBEsol, and then, with r²SCAN+rVV10, the best at each charge that the defect held. A relaxation stops, often at its first step in the second functional, once it is predicted to gain under 4 meV more in the first or 8 meV in the second, and that gain is counted. One that runs out of steps may have up to 50 meV left. The size correction (after Kumagai and Oba) uses a static permittivity of 4.4 to 8.6 by axis.", "Only its likeliest places were calculated, so a lower one may have been missed. Only the nearest neighbours are listed, so longer bonds may be left out. In such a compound of Pt, HSE06's gap may be too wide as well as too narrow, and the levels' depths err with it. The edges' error also passes into the formation energies of charged states, and of those with a shallow or localised carrier.", "The remaining notes are on the crystal's structure and ground state.", "With spin–orbit coupling a gap in r²SCAN+rVV10 is usually too narrow, so it needn't be nearer the real one than the gap without."], "caution": "Some of these results are doubtful; see the notes after them.", "values": {"host_band_gap_eV": 2.42, "stable_charges": null, "transition_levels": null, "formation_energy_with_fermi_level_at_valence_band_top_eV": {"0": 2.96}, "formation_energy_with_fermi_level_in_mid_gap_eV": 2.96, "growth_for_these_energies": {"chemical_potentials_from_elements_at_0_K_eV": {"O": -0.94}, "in_equilibrium_with": ["the phases into which the crystal would decompose, in its place", "solid PtO₂ from the Materials Project", "solid Pt₃O₄ from the Materials Project"]}}, "structure": {"cell": {"a": 4.895, "b": 7.478, "c": 4.938}, "sites": [["Pt", "4a", 0.007, 0.1625, 0], ["O", "4a", 0.1461, 0.0721, 0.3508], ["F", "4a", 0.1541, 0.3816, 0.1218], ["F", "4a", 0.1644, 0.7339, 0.1675]], "relaxed_in": "r²SCAN+rVV10", "starting_structure": "a calculated one from the Open Quantum Materials Database"}, "ground_state": {"method": "r²SCAN+rVV10", "program": "our DFT code", "energy_above_hull_meV_per_atom": 40, "magnetic_order": "none"}, "notes_on_the_results": {"notes": ["Aligned by the mean electrostatic potential, HSE06's valence-band top lies 1.04 eV below r²SCAN+rVV10's, and its conduction-band bottom 0.42 eV above r²SCAN+rVV10's, whose gap is 0.95 eV with the supercell's settings. These values leave out spin–orbit coupling, which narrows the ground state's gap by 0.18 eV. Unless it is said below, a deep level stays put while those edges move, so its depth changes by that edge's shift.", "The defect came out neutral at every Fermi level, but that isn't settled, and it may well have a level in the gap. It isn't known whether the defect can turn positive.", "At a charge of 0, it has 1 F at 1.41 Å, and one F atom has moved 1.3 Å away from it.", "At a charge of +2 it or the atoms near it can rearrange, but the best such structure that was found seems to miss being stable by 0.20 eV (which isn't settled) where it comes nearest: it has 1 F at 1.52 Å.", "By these energies the crystal can't form from F₂ and O₂ at 1000 K and 1 bar (−1.09 eV for F and −1.10 eV for O), so, of the growths that its competing phases allow, the one that needs the least of those gases is taken, whether or not it is the best. These energies put the crystal 40 meV per atom above its competing phases of other formulas, so it is taken as level with them, which narrows the chemical potentials' range or fixes them. From its element at 0 K, whatever else that would form, it costs 0.94 eV less.", "Where a closed shell's last filled and first empty orbitals lay close in energy and were at least partly localised, our DFT code relaxed it in r²SCAN+rVV10 both without spin and as a triplet. For the charge of +2, where they lay 0.03 eV apart, the triplet puts a hole into the valence band, and so isn't counted as a state of the defect; its total energy is 0.67 eV lower than the closed shell's. With the true, wider gap the defect might hold such a triplet, so the spin at +2 is unsure in r²SCAN+rVV10. No state with opposed spins and no net moment was sought.", "For the charge of +2 the higher spin is passed over only for how its spread carriers are counted. With the true, wider gap the defect might hold them otherwise than in r²SCAN+rVV10, and that spin might then be the lower. So the energy at a charge of +2 turns on that, and isn't settled. That leaves the list of stable charges unsettled.", "This method gives each carrier all of its band edge's move from r²SCAN to HSE06, or none of it, though a carrier may really take a part. Carriers that several atoms near the defect share are given none, which may leave the calculated state too low at a charge of +2. Carriers in a wide orbital are given all of it, which raises the calculated state by 1.0 eV at a charge of +1, and may be too much. So the energy at a charge of +2 or +1 turns on that, and isn't settled. That leaves the same results unsettled.", "These numbers aren't settled, and are only for information. The only charge that came out stable is 0. With the Fermi level at the valence-band top, the formation energy came out at 3.16 eV at a charge of +2 and 3.01 eV at +1.", "The remaining notes are on the crystal's structure and ground state.", "In our tests on compounds of Rh, Ir, Pd, Pt or Au with oxygen or a halogen, so narrow a gap in r²SCAN+rVV10 was typically 45 to 65% narrower than HSE06's, which may itself be too wide."], "on_the_method": {"known_error": "This sort of defect wasn't checked systematically, but donors' levels deeper than 0.1 eV were 0.4 eV from measured ones on average, and anion vacancies' 0.6 eV; formation energies were 0.5 eV off for Schottky and Frenkel pairs, nearly all in halides, and a like calculation of neutral oxygen vacancies was 0.8 eV off."}}, "run_times": {"this_property": ["Our DFT code, r²SCAN single point, 2 runs (16 atoms): 10 s (75 k-points) and 19 s (216 k-points) on 4 vCPUs (AMD EPYC).", "Our DFT code, r²SCAN single point with band energies (16 atoms, 75 k-points, bands at 95 k-points): 14 s on 16 vCPUs (AMD EPYC).", "Our DFT code, r²SCAN single point with band energies (16 atoms, 75 k-points, bands at 28 k-points): 15 s on 4 vCPUs (AMD EPYC).", "Our DFT code, HSE06 single point with band energies (16 atoms, 96 k-points, bands at 1 k-point): 93 s on 16 vCPUs (AMD EPYC).", "Our DFT code, r²SCAN single point with band energies (16 atoms, 96 k-points, bands at 4 k-points): 16 s on 4 vCPUs (AMD EPYC).", "Our DFT code, r²SCAN DFPT Γ-point phonons, permittivity and Born charges with their ground state (16 atoms, 150 k-points, further k-points of its own for the field's response): 90 s on 16 vCPUs (AMD EPYC).", "pydefect, finite-size charge corrections, 16 runs: 2 to 3 s each on 4 vCPUs, summing to 36 s.", "Our DFT code, r²SCAN+rVV10 relaxation of a supercell's atoms, to compare its spins, 2 runs (65 atoms, 1 k-point): 3.3 min (6 steps) and 6.9 min (spin-polarised, 7 steps) on 4 vCPUs (Intel Xeon).", "Its runs, timed or not, include those on the perfect crystal, and any on an element, but not those behind its hull of competing phases."]}}